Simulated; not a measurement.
{"formula": "RhAg2Au8", "space_group": "C2/m", "property": "Bader charges", "method": {"name": "r²SCAN, with Bader's analysis of the density", "program": "our DFT code", "known_error": "In our tests on over 100 crystals, our DFT code's and VASP's mean charges of an element differed by 0.01 e in the median, and by about 0.3 e at most, in perchlorates, where our DFT code's match a calculation with all the electrons."}, "notes": ["A Bader charge is not an oxidation state: in a salt it's usually smaller, and in an alloy it also counts how the atoms share the space.", "Our own script averages the atoms' charges, and gives any maximum of the density on a bond between two like atoms of a non-metal or metalloid to those atoms.", "Electrons between the atoms, as in an electride, count as an atom's unless the density has a maximum there.", "The values leave out spin–orbit coupling."], "values": {"mean_charges_e": {"Rh": 0.06, "Ag": 0.28, "Au": -0.08}, "mean_basin_volumes_Å3": {"Rh": 15.9, "Ag": 14.9, "Au": 17.8}}, "structure": {"cell": {"a": 14.73, "b": 4.135, "c": 6.396, "beta": 104.93}, "sites": [["Rh", "2a", 0, 0, 0], ["Ag", "4i", 0.3635, 0, 0.82], ["Au", "4i", 0.0893, 0, 0.4477], ["Au", "4i", 0.1787, 0, 0.9076], ["Au", "4i", 0.273, 0, 0.3628], ["Au", "4i", 0.4566, 0, 0.2646]], "relaxed_in": "r²SCAN", "starting_structure": "a calculated one from the Alexandria database"}, "ground_state": {"method": "r²SCAN", "program": "our DFT code", "energy_above_hull_meV_per_atom": 58, "magnetic_order": "none"}, "run_times": {"this_property": ["Our DFT code, r²SCAN single point with Bader charges (11 atoms, 450 k-points): 19 s on 16 vCPUs (AMD EPYC)."]}}